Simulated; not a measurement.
{"material": "amorphous SiO₂/largely crystalline HfO₂ with an oxide layer of 75% Ga and 25% Ti", "family": "dipole layers between amorphous silica and largely crystalline hafnia", "design": {"dopant": "Ga", "codopant": "Ti", "share": 25}, "added_cations_1e14_per_cm2": {"Ga": 5.44, "Ti": 1.81}, "method": "Learned potentials made this structure. NEP89 quenched the two films, and PET-MAD relaxed them, and then, with every mass set to 25 u, melted the middle of the stack at 5000 K, held it at 3200 K for 4.5 ps, cooled it to 1400 K in 9 ps and then to 100 K, and relaxed it. r²SCAN at 500 eV (PAW, Γ point, dipole correction) then relaxed it for up to 12 steps, towards 0.12 eV/Å. Atoms tagged 0 stayed where the potentials put them, and those tagged 2 moved as one body. The undoped stacks' and crystalline oxides' values were calculated beforehand in the DFT code, with the same PAW files. A threshold shift is the vacuum step of a blank, which is the same stack with a layer of HfO₂, less this stack's.", "check_against_measurements": "This method missed its check: for six elements, differences between mean shifts were 0.32 V off, where 0.25 was allowed and predicting no change gives 0.44. That supports a large change's direction, and not its size. The other quantities are unchecked. No measured shift was compared for Ga. Measured with Ti alone, in other stacks: about +0.25 V for 1 nm of its oxide (Maeng et al., Applied Physics Letters 96, 082905, 2010).", "limits": "There is no silicon channel, gate metal or fixed charge, and the layer was put at the interface by hand. The potentials have no explicit long-range electrostatics. PET-MAD's energies favour large dipoles more than r²SCAN's do, so it probably exaggerates differences between layers. The slab's free faces can set its gap. The melt's height is fixed by an assumed volume for each oxide, which the added thickness mostly repeats.", "note": "This is one small glass. Its step scatters from glass to glass by 0.6 to 1.2 V, depending on the layer, so only the mean of many is a prediction. A state's shares are as the DFT code divides it among the atoms, and another division would give other shares.", "zero_of_the_shifts": "The blank only adds HfO₂ to HfO₂, which should shift nothing, yet its vacuum step lies 0.26 ± 0.05 V from that of the stack with no layer, for an unknown cause. So the zero of these shifts is unsure by about that much, and those from the blank were mostly more negative than the measured ones.", "threshold_shift_of_all_cells_V": {"mean": 0.077, "standard_error": 0.066, "cells": 128, "mean_from_the_stack_with_no_layer": 0.342}, "r2SCAN": {"vacuum_step_hafnia_less_silica_eV": -1.24, "slab_gap_eV": 3.861, "highest_filled_state_shares": {"Si": 0.0, "O": 0.94, "Hf": 0.05, "Ga": 0.01, "Ti": 0.0}, "lowest_empty_state_shares": {"Si": 0.01, "O": 0.23, "Hf": 0.03, "Ga": 0.01, "Ti": 0.72}, "threshold_shift_V": -0.361, "largest_force_left_eV_per_angstrom": 0.377, "dopants": {"Ga": {"effective_coordination_number": 4.27, "oxygen_bond_angstrom": 1.875, "share_of_its_oxygens_on_Si": 0.41, "share_of_its_oxygens_on_Hf": 0.68}, "Ti": {"effective_coordination_number": 4.34, "oxygen_bond_angstrom": 1.869, "share_of_its_oxygens_on_Si": 0.5, "share_of_its_oxygens_on_Hf": 0.5}}, "Si_O_Si_bridges": 39, "oxygens_on_one_Si": 18, "O_O_bonds": 0}, "structure_from_the_learned_potentials": {"cell_angstrom": [10.5, 10.5, 29.0], "elements": "Si Si Si Si O Si O O O O O O O O Si O Si O O O O Si Si O Si O Si Si O Si O Si O O Si O O Si Si O Si O O O Si O Si O O O O O O O O Si O O O Si O O O O O O Si O O O Si O O O O Hf Hf Hf O O Hf O Hf O Hf O O Hf O O Hf Hf O O Hf Hf O O Hf Hf O O O O Hf O O Hf O Hf O O Hf O O O O O O O Hf O O O O Hf Hf O O O O O Hf Hf O O O O O O O O Hf Hf O Ga O O O Ti O O O Ga O Ga O Ga O O Ti O O Ga Ga", "tags": "101101010100101010011001100100000010100100011100110111110010110101011110122222222111122111122121111111221112212121212212111211212211122212122222111111111111111111111", "positions_angstrom": [[5.902, 2.162, 11.896], [0.029, 0.477, 6.406], [4.473, 1.28, 14.269], [1.829, 0.632, 10.058], [0.359, 4.674, 5.767], [9.602, 10.442, 16.027], [9.82, 3.483, 7.789], [6.86, 0.881, 11.646], [0.684, 6.24, 7.976], [6.776, 8.768, 11.368], [0.181, 1.954, 5.754], [3.672, 9.9, 8.058], [10.355, 7.095, 10.443], [10.15, 7.222, 5.778], [4.55, 3.86, 9.703], [7.643, 7.976, 5.856], [10.418, 5.864, 9.365], [6.54, 6.491, 7.654], [8.519, 3.264, 5.486], [5.74, 10.334, 9.586], [1.253, 6.912, 12.619], [5.299, 6.483, 8.666], [2.772, 0.63, 7.457], [2.952, 1.114, 14.908], [7.002, 10.162, 10.606], [7.267, 3.893, 7.708], [9.726, 9.904, 8.927], [1.647, 3.578, 10.983], [4.418, 3.445, 8.157], [9.18, 8.419, 6.282], [9.658, 9.838, 5.606], [4.358, 3.107, 6.587], [4.987, 6.878, 5.575], [2.139, 1.494, 8.685], [9.129, 2.711, 15.251], [1.559, 10.446, 6.614], [3.925, 7.266, 12.246], [0.732, 6.16, 6.346], [6.57, 6.749, 6.065], [4.893, 7.916, 9.494], [3.713, 6.039, 6.238], [9.44, 8.628, 7.901], [3.912, 6.239, 7.842], [5.446, 2.78, 10.474], [4.348, 9.519, 9.461], [10.49, 2.926, 16.081], [8.556, 4.02, 8.663], [9.779, 0.637, 7.85], [4.557, 1.89, 12.76], [9.339, 3.386, 13.788], [2.232, 6.563, 5.845], [1.424, 1.918, 10.978], [5.341, 5.321, 9.789], [9.22, 7.964, 12.836], [8.334, 3.485, 10.214], [10.219, 6.976, 12.069], [7.074, 5.351, 5.415], [8.817, 5.601, 8.986], [6.867, 3.208, 12.676], [9.993, 3.36, 6.178], [0.618, 4.537, 10.083], [2.424, 8.927, 13.714], [3.708, 4.437, 5.89], [0.601, 10.054, 9.809], [3.584, 1.677, 6.498], [1.58, 3.934, 12.544], [7.146, 3.866, 6.084], [3.111, 3.957, 10.394], [3.156, 10.171, 10.456], [8.444, 10.121, 9.883], [2.671, 7.391, 13.264], [5.812, 2.971, 5.853], [9.2, 0.015, 17.639], [0.792, 6.597, 23.532], [7.795, 6.597, 23.525], [4.295, 10.478, 22.054], [6.044, 2.642, 23.155], [7.794, 10.48, 22.056], [6.044, 4.113, 21.762], [9.546, 6.642, 21.569], [9.543, 2.642, 23.162], [9.424, 8.928, 15.456], [2.261, 9.609, 15.513], [8.206, 2.691, 19.381], [10.329, 6.816, 16.42], [6.045, 6.641, 21.569], [9.545, 4.113, 21.771], [6.484, 6.671, 19.322], [4.04, 8.991, 16.353], [4.33, 5.494, 19.84], [5.881, 7.266, 12.13], [7.795, 5.228, 22.052], [7.79, 3.79, 23.582], [0.767, 5.27, 19.957], [0.794, 5.23, 22.058], [9.548, 4.354, 19.323], [5.953, 3.415, 18.009], [5.566, 8.539, 18.808], [1.865, 2.218, 16.341], [2.562, 1.597, 19.47], [0.274, 2.674, 19.069], [5.248, 2.297, 15.241], [2.541, 1.393, 21.572], [2.543, 9.366, 21.771], [9.624, 1.102, 19.446], [0.887, 0.276, 19.942], [2.677, 3.062, 18.004], [0.792, 10.48, 22.058], [6.046, 1.39, 21.572], [3.787, 9.368, 18.386], [2.54, 6.644, 21.574], [7.015, 9.063, 16.263], [4.294, 5.229, 22.053], [3.64, 5.532, 17.46], [4.296, 6.595, 23.528], [7.072, 5.72, 11.842], [9.543, 9.364, 21.766], [4.295, 3.788, 23.58], [4.093, 0.18, 19.875], [6.045, 9.362, 21.765], [6.276, 1.948, 19.542], [7.699, 0.205, 19.895], [7.797, 5.249, 19.97], [0.794, 1.348, 23.533], [6.34, 5.978, 17.506], [7.313, 9.47, 18.167], [2.544, 2.642, 23.158], [8.047, 7.818, 18.884], [7.793, 9.039, 23.582], [0.791, 9.04, 23.583], [2.531, 8.088, 19.038], [2.583, 3.815, 15.424], [2.433, 6.182, 19.191], [2.543, 7.892, 23.159], [4.295, 9.037, 23.582], [0.794, 3.79, 23.585], [0.638, 5.664, 15.037], [7.794, 1.347, 23.531], [2.609, 0.49, 17.654], [4.293, 1.346, 23.527], [2.544, 4.115, 21.769], [9.543, 1.393, 21.575], [6.044, 7.891, 23.155], [9.543, 7.891, 23.155], [6.258, 0.865, 17.793], [0.303, 4.561, 13.608], [4.351, 2.69, 19.824], [0.648, 0.405, 15.819], [9.279, 5.337, 17.618], [8.101, 4.273, 11.9], [1.213, 8.246, 16.394], [8.7, 1.117, 15.288], [3.128, 6.556, 14.597], [8.22, 7.944, 14.404], [5.134, 10.326, 14.144], [4.305, 4.075, 18.478], [6.376, 7.785, 14.011], [5.542, 8.99, 15.255], [1.286, 5.91, 17.476], [7.82, 3.426, 16.023], [2.509, 5.497, 15.97], [9.663, 5.436, 12.369], [8.513, 6.402, 15.387], [6.356, 2.311, 16.595], [7.696, 5.266, 16.619]]}, "structure_after_r2SCAN": {"cell_angstrom": [10.5, 10.5, 29.0], "elements": "Si Si Si Si O Si O O O O O O O O Si O Si O O O O Si Si O Si O Si Si O Si O Si O O Si O O Si Si O Si O O O Si O Si O O O O O O O O Si O O O Si O O O O O O Si O O O Si O O O O Hf Hf Hf O O Hf O Hf O Hf O O Hf O O Hf Hf O O Hf Hf O O Hf Hf O O O O Hf O O Hf O Hf O O Hf O O O O O O O Hf O O O O Hf Hf O O O O O Hf Hf O O O O O O O O Hf Hf O Ga O O O Ti O O O Ga O Ga O Ga O O Ti O O Ga Ga", "tags": "101101010100101010011001100100000010100100011100110111110010110101011110122222222111122111122121111111221112212121212212111211212211122212122222111111111111111111111", "positions_angstrom": [[5.958, 2.158, 11.878], [0.029, 0.477, 6.406], [4.704, 1.12, 14.266], [1.832, 0.623, 10.057], [0.359, 4.674, 5.767], [10.07, 10.054, 15.736], [9.82, 3.483, 7.789], [6.937, 0.892, 11.618], [0.684, 6.24, 7.976], [6.798, 8.741, 11.354], [0.181, 1.954, 5.754], [3.672, 9.9, 8.058], [10.437, 6.99, 10.487], [10.15, 7.222, 5.778], [4.56, 3.851, 9.701], [7.643, 7.976, 5.856], [10.439, 5.819, 9.366], [6.54, 6.491, 7.654], [8.519, 3.264, 5.486], [5.742, 10.334, 9.604], [1.39, 6.924, 12.633], [5.299, 6.483, 8.666], [2.772, 0.63, 7.457], [3.245, 0.884, 14.972], [7.018, 10.141, 10.611], [7.267, 3.893, 7.708], [9.726, 9.904, 8.927], [1.677, 3.557, 10.974], [4.418, 3.445, 8.157], [9.18, 8.419, 6.282], [9.658, 9.838, 5.606], [4.358, 3.107, 6.587], [4.987, 6.878, 5.575], [2.139, 1.494, 8.685], [9.396, 2.245, 14.692], [1.559, 10.446, 6.614], [4.064, 7.008, 12.082], [0.732, 6.16, 6.346], [6.57, 6.749, 6.065], [4.924, 7.917, 9.477], [3.713, 6.039, 6.238], [9.44, 8.628, 7.901], [3.912, 6.239, 7.842], [5.436, 2.757, 10.467], [4.353, 9.523, 9.465], [10.858, 2.72, 15.203], [8.556, 4.02, 8.663], [9.779, 0.637, 7.85], [4.664, 1.757, 12.772], [9.397, 3.027, 13.277], [2.232, 6.563, 5.845], [1.447, 1.899, 10.984], [5.354, 5.33, 9.805], [9.307, 7.862, 12.795], [8.39, 3.379, 10.159], [10.349, 6.85, 12.118], [7.074, 5.351, 5.415], [8.817, 5.601, 8.986], [6.869, 3.257, 12.629], [9.993, 3.36, 6.178], [0.615, 4.468, 10.063], [2.915, 8.708, 13.764], [3.708, 4.437, 5.89], [0.608, 10.05, 9.794], [3.584, 1.677, 6.498], [1.704, 3.92, 12.524], [7.146, 3.866, 6.084], [3.117, 3.965, 10.355], [3.159, 10.162, 10.454], [8.449, 10.105, 9.874], [2.895, 7.189, 13.189], [5.812, 2.971, 5.853], [9.631, -0.345, 17.324], [1.499, 6.013, 23.257], [8.503, 6.013, 23.25], [5.002, 9.894, 21.779], [6.752, 2.059, 22.88], [8.502, 9.896, 21.781], [6.752, 3.529, 21.487], [10.254, 6.058, 21.294], [10.251, 2.058, 22.886], [9.868, 8.502, 15.354], [2.705, 9.3, 15.611], [8.839, 2.145, 19.286], [10.534, 6.622, 16.49], [6.753, 6.057, 21.294], [10.253, 3.53, 21.496], [7.139, 6.06, 19.001], [4.521, 8.358, 16.183], [5.063, 4.983, 19.558], [6.018, 7.068, 11.875], [8.502, 4.644, 21.777], [8.498, 3.206, 23.307], [1.441, 4.503, 19.689], [1.502, 4.646, 21.782], [10.175, 3.783, 18.941], [6.585, 2.861, 17.833], [6.387, 7.962, 18.619], [2.03, 2.012, 16.257], [3.379, 0.954, 19.209], [0.626, 2.091, 18.051], [5.494, 2.146, 15.227], [3.249, 0.81, 21.297], [3.251, 8.782, 21.496], [10.214, 0.598, 19.108], [1.533, -0.058, 19.649], [3.275, 2.483, 17.847], [1.5, 9.896, 21.783], [6.754, 0.806, 21.297], [4.56, 8.742, 18.171], [3.248, 6.061, 21.299], [7.424, 8.642, 15.825], [5.002, 4.645, 21.778], [4.005, 5.015, 17.303], [5.004, 6.011, 23.252], [7.356, 5.651, 11.627], [10.251, 8.781, 21.491], [5.003, 3.204, 23.305], [4.953, -0.368, 19.619], [6.753, 8.779, 21.49], [6.88, 1.356, 19.293], [8.394, -0.444, 19.569], [8.517, 4.778, 19.669], [1.501, 0.764, 23.258], [6.791, 5.364, 17.258], [7.972, 8.914, 17.748], [3.252, 2.058, 22.883], [8.862, 7.176, 18.062], [8.5, 8.455, 23.307], [1.499, 8.456, 23.308], [3.296, 7.572, 18.935], [2.774, 3.582, 15.387], [3.027, 5.668, 19.0], [3.251, 7.309, 22.884], [5.002, 8.453, 23.306], [1.502, 3.206, 23.31], [0.874, 5.48, 15.05], [8.502, 0.764, 23.256], [3.317, -0.225, 17.542], [5.001, 0.762, 23.252], [3.252, 3.531, 21.494], [10.251, 0.81, 21.3], [6.752, 7.307, 22.88], [10.251, 7.308, 22.88], [6.813, 0.287, 17.494], [0.42, 4.291, 13.702], [5.032, 2.161, 19.608], [1.071, 0.122, 15.749], [9.748, 4.658, 17.264], [8.268, 4.142, 11.849], [1.566, 7.974, 16.391], [9.176, 0.626, 14.856], [3.353, 6.223, 14.431], [8.39, 7.621, 14.379], [5.475, 10.217, 14.166], [4.903, 3.572, 18.205], [6.526, 7.392, 13.775], [5.817, 8.646, 14.933], [1.648, 5.731, 17.457], [8.198, 2.875, 15.661], [2.727, 5.278, 15.851], [9.822, 5.32, 12.488], [8.813, 6.044, 15.253], [6.784, 1.781, 16.356], [8.146, 4.694, 16.301]]}, "run_times": ["melt and quench of 2 cells with the learned potential PET-MAD, 64 runs (165 atoms): 2,139 to 5,651 s each on 4 vCPUs (AMD EPYC, Intel Xeon).", "r²SCAN relaxation, 128 runs (165 atoms): 107 to 778 s each on 16 vCPUs (AMD EPYC, Intel Xeon).", "HSE06 single point, 4 runs (165 atoms): 545 to 797 s each on 16 vCPUs (AMD EPYC)."]}